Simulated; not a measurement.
{"formula": "Sr2CaPd4Sb3", "space_group": "P-4m2", "property": "surface energy and work function", "of": {"face": "(0 0 1)", "terminations": ["half a plane of Pd, with Sr at 1.46 Å beneath it as cut", "half a plane of Pd, with CaSb at 1.60 Å beneath it as cut"]}, "method": {"name": "r²SCAN on a slab", "program": "dft", "known_error": "In our r²SCAN tests, work functions were 0.2 eV too low on average and up to 0.7 (37 faces of 16 crystals), and five elements' mean surface energies within 21% of measurement; compounds' are untested."}, "notes": ["The surface stress is rough: in our test on one face of a metal, it went from 0.8 to 1.9 N/m with the mesh and the thickness.", "The cut leaves half of one plane on each side, and a face that ends in a whole plane can have very different values.", "The cut breaks 9.4 Sr–Ca (3.84 Å), 9.4 Sr–Pd (3.58 Å), 9.4 Sr–Sb (3.84 Å), 7.0 Pd–Sb (2.61 to 2.81 Å) and 4.7 Ca–Pd (2.81 Å) bonds per nm², for the two new faces together.", "The slab's two sides differ, so its energy and stress are their means, and any pair of numbers is in the order of the terminations.", "The slab is bare and stoichiometric. A learned potential (PET-OMat) chose its cut and starting positions, from which r²SCAN relaxed it, with its middle held. A reconstruction may have been missed, and no other thickness was tried.", "The values leave out spin–orbit coupling."], "values": {"mean_surface_energy_J_per_m2": 0.72, "work_function_eV": [3.1, 3.21], "mean_tensile_surface_stress_averaged_over_directions_N_per_m": 0.1, "outer_atoms_move_out_from_slab_middle_A": [{"Pd": -0.18}, {"Pd": -0.51}]}, "structure": {"cell": {"a": 4.623, "c": 11.198}, "sites": [["Sr", "2g", 0, 0.5, 0.2736], ["Ca", "1a", 0, 0, 0], ["Pd", "1c", 0.5, 0.5, 0.5], ["Pd", "1d", 0, 0, 0.5], ["Pd", "2g", 0, 0.5, 0.8572], ["Sb", "1b", 0.5, 0.5, 0], ["Sb", "2g", 0, 0.5, 0.6243]], "relaxed_in": "r²SCAN", "starting_structure": "a calculated one from the Alexandria database", "slab": {"atoms": 20, "thickness_A": 11.2, "surface_cell": {"a": 4.62, "b": 9.25, "gamma": 90.0}}}, "ground_state": {"method": "r²SCAN", "program": "dft", "energy_above_hull_meV_per_atom": 47, "magnetic_order": "none"}, "notes_on_the_results": {"notes": ["Another cut of this face gives 0.74 J/m², as the mean of its two sides."]}, "run_times": {"this_property": ["The learned potential PET-OMat, first guess at the structure, which DFT may not use (10 atoms): 11 s on 4 vCPUs (AMD EPYC).", "The learned potential PET-OMat, screening and relaxations of candidate slabs, 3 runs (at most 112 atoms): from 25 s (1 face) to 7.1 min (13 faces) on 16 vCPUs (AMD EPYC), summing to 8.0 min.", "r²SCAN relaxation in a fixed cell, 4 runs (cell with vacuum): from 11 s (10 atoms, 64 k-points, 5 steps) to 3.6 min (40 atoms, 18 k-points, 6 steps) on 16 vCPUs, summing to 6.1 min.", "r²SCAN single point, 7 runs: from 28 s (10 atoms, 864 k-points) to 1.8 min (40 atoms, 45 k-points, cell with vacuum) on 16 vCPUs, summing to 8.2 min.", "r²SCAN single point (10 atoms, 144 k-points, cell with vacuum): 37 s on 4 vCPUs (AMD EPYC).", "Together these used 6.0 vCPU-hours.", "These runs were for 4 cuts of its faces together."]}}